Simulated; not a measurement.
{"formula": "CaMn2O4", "space_group": "P-1", "property": "effective masses", "method": {"name": "r²SCAN+U without spin–orbit coupling or phonons, as the bare bands' conductivity masses, averaged over each edge's carriers at 300 K", "program": "The DFT code and BoltzTraP2 26.3.1"}, "notes": ["A carrier's mass is the harmonic mean over directions.", "The distance to the next band is the least at one k-point, among the states within 0.1 eV of the edge.", "The moments are held in their order, which a real crystal may have lost at 300 K. Another order, even of nearly the same energy, can halve or double a heavy mass.", "These masses can depend strongly on the U, and with the same U two codes differed by a quarter in one of our tests. Real carriers in such a crystal may hop as small polarons, which are left out.", "Coordinates of k are in the reciprocal axes of the conventional cell.", "The remaining notes are on the crystal's structure and ground state.", "In our tests on oxides, the gap in r²SCAN with a U missed measured ones by 0.5 eV on average, and was about as often too wide as too narrow.", "r²SCAN+U can choose the wrong magnetic order, or give one to a crystal that really has none."], "caution": "Some of these results are doubtful; see the notes after them.", "values": {"electron_mass_mₑ": 1.5, "electron_masses_by_direction_mₑ": {"at 9° from [1−10]": 0.7, "at 7° from c": 2.4, "at 30° from [11−1]": 9.5}, "electron_density_of_states_mass_mₑ": 2.5, "effective_density_of_conduction_states_at_300_K_per_cm3": 9.9e+19, "conduction_bottom_at": "zone-boundary point k = (0, 0.5, 0.5)", "distance_to_the_next_conduction_band_of_its_spin_eV": 1.59, "hole_mass_mₑ": 3.3, "hole_masses_by_direction_mₑ": {"at 3° from a": 1.3, "at 11° from the normal to the ac plane": 7.5, "at 10° from the normal to the ab plane": 27}, "hole_density_of_states_mass_mₑ": 7.3, "effective_density_of_valence_states_at_300_K_per_cm3": 4.9e+20, "valence_top_at": "near k = (0.04, −0.24, 0.39)", "distance_to_the_next_valence_band_of_its_spin_eV": 0.65}, "structure": {"cell": {"a": 3.283, "b": 4.982, "c": 5.858, "alpha": 68.21, "beta": 80.29, "gamma": 82.44}, "sites": [["Ca", "1a", 0, 0, 0], ["Mn", "2i", 0.3056, 0.2812, 0.461], ["O", "2i", 0.1443, 0.4715, 0.6983], ["O", "2i", 0.4064, 0.0223, 0.285]], "relaxed_in": "r²SCAN+U (U = 1.7 eV on Mn)", "starting_structure": "a calculated one from the Alexandria database"}, "ground_state": {"method": "r²SCAN+U", "program": "dft", "energy_above_hull_meV_per_atom": 65, "magnetic_order": "antiferromagnetic"}, "notes_on_the_results": {"notes": ["The gap of these bands, 2.09 eV, is well under HSE06's, 3.53, but HSE06 can overstate the gaps of such compounds, so either may be the nearer.", "The remaining notes are on the crystal's structure and ground state.", "The crystal lies 65 meV per atom above another structure of this formula, a measured one (COD 9012372) in space group Pbcm."], "on_the_method": {"known_error": "We have no test on magnets or on bands as narrow as its holes', whose masses depend strongly on the functional and the U, and whose real carriers often hop as small polarons."}}, "run_times": {"this_property": ["r²SCAN+U single point with band energies, 6 runs (7 atoms, 462 k-points, spin-polarised): from 6 s (bands at 1 k-point) to 46 s (bands at 320 k-points) on 16 vCPUs, summing to 2.1 min.", "BoltzTraP2, band interpolation and Boltzmann transport (7 atoms, 4 bands, 677 irreducible k-points): 37 s on 4 vCPUs (AMD EPYC).", "Together these used 36 vCPU-minutes."]}}